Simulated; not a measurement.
{"formula": "NaCuOsO5", "space_group": "C2/c", "property": "relaxed structure and formation energy", "method": {"name": "r²SCAN", "program": "dft", "known_error": "On oxides and halides in our tests, it missed measured formation enthalpies by 0.07 eV per atom and volumes by 1% on average. Its competing phases and elements may have used any of our builds. Put on one zero, their energies agreed within 0.13 meV per atom in nine of ten, but about one magnetic run in fifty ended in another state."}, "notes": ["A learned potential took the relaxation's first steps, and DFT finished it. No distortion of lower symmetry was looked for, except any that an order of spins or orbitals brings, so the crystal may be unstable against one.", "The values with spin–orbit coupling rest on a further run, with no atom moved. All the others leave it out.", "The hull is built from a list of measured and predicted phases of these elements, in the same method. Most of those were relaxed by a learned potential and then loosely by DFT, which in a few left the potential's cell as it was.", "In our tests the cohesive energies of 22 transition metals missed by 0.4 eV per atom on average, and a compound carries its elements' errors in proportion.", "A label such as O1 counts that element's sites, in the structure's order.", "The formation energy is relative to bcc Na, fcc Cu, hcp Os and O₂ molecules.", "Our list of phases has no other structure of this formula, so none was compared.", "r²SCAN binds monovalent Cu in oxides too weakly against divalent Cu and the metal, by about 0.1 eV for each Cu atom in our test against measurement. So it makes Cu₂O unstable against CuO and Cu, though the real one is stable.", "r²SCAN puts Cu's and Ag's filled d levels too high, so such a compound's gap is typically 0.8 to 1.5 eV too narrow, and can close."], "caution": "Some of these results are doubtful; see the notes after them.", "values": {"formation_energy_eV_per_atom": -1.133, "energy_above_hull_meV_per_atom": 72, "cohesive_energy_eV_per_atom": 4.54, "band_gap_eV": 0.0, "states_at_fermi_level_per_eV_per_atom": 0.03, "unenhanced_sommerfeld_coefficient_mJ_per_K2_per_mol_of_atoms": 0.07, "density_g_per_cm3": 5.93, "volume_Å3_per_atom": 12.48, "magnetic_order": "none", "formation_energy_with_spin_orbit_eV_per_atom": -1.134, "band_gap_with_spin_orbit_eV": 0.0, "states_at_fermi_level_with_spin_orbit_per_eV_per_atom": 0.05, "dimensions_of_bonding": 3, "is_polar": false, "nearest_neighbours_Å": {"Os–O": 1.83, "Cu–O": 1.87, "Na–O": 2.36}, "neighbours": {"Na": "7 O at 2.36 to 2.82 Å [2 more O at 3.28 Å]", "Cu": "4 O (2 at 1.87 and 2 at 1.90 Å) [CuO₄ tetrahedron, angles 100 to 116°]", "Os": "6 O (2 at 1.83, 2 at 1.84 and 2 at 1.92 Å) [OsO₆ octahedron]", "O1": "2 Os at 1.92 Å (140° apart) and 1 Na at 2.43 Å", "O2": "1 Os at 1.84 Å, 1 Cu at 1.87 Å (Os–O–Cu 130°) and 2 Na at 2.36 and 2.82 Å", "O3": "1 Os at 1.83 Å, 1 Cu at 1.90 Å (Os–O–Cu 141°) and 1 Na at 2.55 Å"}, "shortest_distances_of_other_pairs_Å": {"Na–Cu": 3.26, "Cu–Os": 3.37, "Na–Os": 3.4, "Os–Os": 3.62, "Cu–Cu": 3.95}, "lowest_mixture_of_other_formulas": [{"formula": "NaOsO4", "space_group": "I4_1/a", "share_of_atoms": 0.75, "formation_energy_eV_per_atom": -1.349, "structure_is_by_analogy": true}, {"formula": "CuO", "space_group": "C2/c", "share_of_atoms": 0.25, "formation_energy_eV_per_atom": -0.771, "structure_is_from": "the Materials Project"}], "energy_above_that_mixture_meV_per_atom": 72}, "structure": {"cell": {"a": 6.534, "b": 9.194, "c": 7.233, "beta": 113.17}, "sites": [["Na", "4e", 0, 0.3362, 0.25], ["Cu", "4e", 0, 0.6909, 0.25], ["Os", "4a", 0, 0, 0], ["O", "4e", 0, 0.0717, 0.25], ["O", "8f", 0.107, 0.1789, 0.6106], ["O", "8f", 0.2131, 0.4378, 0.9294]], "relaxed_in": "r²SCAN", "before_relaxation": {"source": "a calculated one from the Alexandria database", "space_group": "C2/c", "cell": {"a": 6.648, "b": 9.338, "c": 7.332, "beta": 113.45}, "sites": [["Na", "4e", 0, 0.3345, 0.25], ["Cu", "4e", 0, 0.6905, 0.25], ["Os", "4a", 0, 0, 0], ["O", "4e", 0, 0.0713, 0.25], ["O", "8f", 0.1053, 0.1792, 0.6106], ["O", "8f", 0.2131, 0.4386, 0.9265]]}}, "notes_on_the_results": {"notes": ["The states at the Fermi level are averaged over about 0.1 eV. Its bands overlap so little that this average may be what gives it most of them, so they and the Sommerfeld coefficient are only rough.", "Through its 7 O, Na shares edges with 2 Na, 1 Cu and 4 Os, and corners with 4 Cu. Through its 4 O, Cu shares an edge with 1 Na, and corners with 4 Na and 4 Os. Through its 6 O, Os shares edges with 4 Na, and corners with 4 Cu and 2 Os (Os–O–Os 140°).", "No lower state came from starting with parallel or opposed spins.", "Any gap is under 0.05 eV, as the valence and conduction bands touch or nearly do. They are at most 0.04 eV apart.", "With spin–orbit coupling any gap is at most 0.02 eV."]}, "run_times": {"relaxation_and_ground_state": ["The learned potential PET-MAD, first guess at the structure, which DFT may not use (16 atoms): 15 s on 4 vCPUs (Intel Xeon).", "r²SCAN single point, 5 runs (16 atoms): from 9 s (96 k-points, light settings) to 17 s (48 k-points, spin-polarised) on 4 vCPUs (Intel Xeon), summing to 61 s.", "r²SCAN single point, 15 runs: from 8 s (16 atoms, 100 k-points, spin-polarised, light settings) to 29 s (32 atoms, 48 k-points, spin-polarised, light settings) on 16 vCPUs (Intel Xeon), summing to 4.8 min.", "r²SCAN relaxation (16 atoms, 192 k-points, 9 steps): 22 s on 16 vCPUs (Intel Xeon).", "r²SCAN single point with band energies, 2 runs (16 atoms, 245 k-points): 15 s (bands at 27 k-points) and 19 s (bands at 365 k-points) on 16 vCPUs (Intel Xeon).", "r²SCAN single point with density of states (16 atoms, 100 k-points, 800-point k-mesh for the density of states): 16 s on 16 vCPUs (Intel Xeon).", "r²SCAN+SOC single point with density of states (16 atoms, 100 k-points, 800-point k-mesh for the density of states): 4.8 min on 16 vCPUs (Intel Xeon).", "r²SCAN+SOC single point with band energies, 2 runs (16 atoms, 100 k-points): 17 s (bands at 10 k-points) and 49 s (with a search for the band edges over many further k-points) on 16 vCPUs (Intel Xeon).", "Together these used 3.2 vCPU-hours."]}}